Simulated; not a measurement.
{"material": "perovskite GdScO₃, as a (001) film at −3% biaxial strain", "wanted": "its permittivity, soft modes and gap, as a capacitor's dielectric", "series": ["perovskite AScO₃, as a (001) film at −3% biaxial strain: A changes", "perovskite GdScO₃, as a (001) film under biaxial strain: the strain changes"], "method": "Plane-wave PAW DFT in VASP 6.6.1 (a patched build, r10), at 0 K and without spin, in a neutral periodic cell, Gd₄Sc₄O₁₂. It has a cutoff of 600 eV, mostly the GW potentials, a correction for Pulay stress, and 16 k-points, moved a quarter of a step off Γ. The 4f shell of Gd is held in the core. The learned potential PET-MAD searched for distortions from 34 shaken starts, in 2 orientations, and PBEsol relaxed its lowest minimum. Each functional relaxed the atoms and the lattice itself, and went on downhill wherever a vibration at Γ was unstable, alone or with a strain, whose stiffness was taken from the learned potential. So only distortions with this cell's period were tried. The film is a bulk cell with no surfaces, which can stretch and shear out of its plane. Its strain is counted from the stress-free cell's lattice in the same functional, made cubic at its own volume, and is positive in tension. Force constants are by central differences: along all 57 directions in PBEsol, and along the soft and polar ones (9 in r²SCAN+rVV10 and 9 in the LDA) in the others, with PBEsol's between the rest. Optical permittivities and Born charges are by perturbation theory, which VASP doesn't have for meta-GGAs. So each permittivity that is labelled r²SCAN+rVV10 has that functional's structure and forces, but PBEsol's optical part and Born charges on that structure. For fields of 1 MV/cm, the atoms are relaxed at fixed strain under the field's forces on their zero-field Born charges, with the symmetry that the field leaves. Gaps are on a finer mesh through Γ. A hybrid's is for the r²SCAN+rVV10 structure, as PBEsol's gap there plus the hybrid's change from it on a coarse mesh. The dielectric-dependent hybrid is PBE0 with its share of exact exchange set to 1 over PBEsol's mean optical permittivity there.", "definitions": "Permittivities are relative and at fixed strain, for one domain with classical ions at 0 K, and have no part from moving walls, hopping defects or carriers. a, b and c are the conventional axes of the ideal perovskite structure, as this cell deforms them. Where it shears them, values along a, b and c are along the three perpendicular directions that lie nearest to them. A mean is a third of the trace. A numerical range is for every force constant being 0.1 eV/Å² stiffer or softer, and a permittivity is given as over a value where a direction that carries a dipole is too flat to resolve. The permittivity between two fields is the change in electric displacement over the change in field, each applied to the relaxed cell. An axis's soft mode is the lowest transverse vibration that gives at least a tenth of the ions' permittivity along it, or else the one that gives most. Where several give about a tenth, a slight change in the forces can change which that is. Even with no strain, a film's plane can split equal vibrations, and so their share. A negative frequency is an imaginary one. A polar distortion is one that allows a polarisation which the ions on their ideal sites wouldn't, and may be only a dopant's off-centring. Shifts are from the nearest ideal sites, less the anions' mean shift. Their polarisation has no part from the electrons, and includes that of the atoms that move around a dopant or vacancy, which isn't ferroelectricity. Space groups hold within 0.012 Å, and coordinations are Hoppe's effective ones. A cell's framework is the bonds of the cations on Sc's sites, up to 1.3 times each one's mean length. The cell counts as its phase while it keeps most of the ideal framework's bonds, gains few others, and keeps roughly its shape, so it may be tilted, distorted, or rebuilt around a dopant.", "known_errors": ["Against measurements, where the first method is judged by marks that were set beforehand. In these checks alone, a cell with any polar distortion counts as having a 1/ε of 0, since none of the measured crystals is ferroelectric.", "1/ε of zirconates, hafnates, scandates and like perovskites at room temperature, in r²SCAN+rVV10, PBEsol and the LDA: 22 values are off by a mean 10%, 13% and 11%, or with signs −2.5%, −8% and −2.3% (mark 20%). That passes.", "1/ε between undoped oxides or their axes, in r²SCAN+rVV10, PBEsol and the LDA: 20 changes are off by 23%, 24% and 26% of their mean size (mark 50%); the sign is right in 20, 20 and 20 of 20 (mark 80%). That passes. Scored again afterwards, with each polar cell's own permittivity: 20 changes are off by 24%, 26% and 26% of their mean size; the sign is right in 20, 19 and 20 of 20.", "Anatase's soft mode under strain, with no measurement on strained rutile, in r²SCAN+rVV10, PBEsol and the LDA: 3 changes are off by 113%, 121% and 62% of their mean size (mark 50%); the sign is right in 3, 3 and 3 of 3 (mark 100%). That misses.", "The permittivity in a field has no check against measurements for such oxides.", "Undoped oxides' soft modes at room temperature, in r²SCAN+rVV10, PBEsol and the LDA: 11 values are off by a mean 17%, 27% and 15%, or with signs −14%, −27% and −9% (mark 15%). That misses.", "Lattice constants from rutile to RuO₂, IrO₂ and SnO₂, in r²SCAN+rVV10, PBEsol and the LDA: 6 changes are off by 10%, 17% and 16% of their mean size (mark 20%); the sign is right in 6, 6 and 6 of 6 (mark 100%). That passes.", "Undoped oxides' lattice constants at room temperature, in r²SCAN+rVV10, PBEsol and the LDA: 12 values are off by a mean 0.2%, 0.3% and 1.2%, or with signs −0.2%, −0.3% and −1.2% (mark 0.5%). That passes.", "Undoped oxides' optical permittivity, which for the first method is PBEsol's on its structure, in r²SCAN+rVV10, PBEsol and the LDA: 7 values are off by a mean 15%, 16% and 15%, or with signs 15%, 16% and 15% (mark 10%). That misses.", "Undoped oxides' gaps, mostly optical ones, in HSE06, the dielectric-dependent hybrid, r²SCAN+rVV10, PBEsol and the LDA: 18 values are off by a mean 8%, 6%, 29%, 42% and 40%, or with signs −2.6%, 3.0%, −29%, −42% and −40% (mark 10%); 11 changes are off by 38%, 20%, 38%, 48% and 43% of their mean size (mark 50%); the sign is right in 10, 11, 10, 9 and 10 of 11 (mark 80%). That passes.", "A ferroelectric cell's permittivity is that of one frozen domain. So a dopant or strain that makes it more polar can lower it here, and yet raise it at room temperature, by bringing the Curie point nearer. No such permittivity has a check against measurements.", "A finer k-mesh moved a soft mode's force constant by up to 0.1 eV/Å² in rutile, anatase and SrTiO₃, which is about 3% of a permittivity of 100, and 30% of one of 1,000. Equivalent axes can differ by as much. Four cases were repeated whole on finer meshes, which moved their gaps by under 1%.", "In the first 63 repeats in Quantum ESPRESSO, with other potentials, PBEsol's 1/ε differed by a median 3%. Soft crystals differed more: KTaO₃'s permittivity was about 330 here and 2,500 there, and BaO's 109 and 75.", "The learned potential slightly favours polar forms. Of the first 135 cells that were searched again from another seed, two ended lower, by 1 and 4 meV per formula unit. "], "static_permittivity_normal_to_the_film": {"r²SCAN+rVV10": 29.5, "PBEsol": 32.6, "LDA": 30.4}, "static_permittivity_along_a_b_c": {"r²SCAN+rVV10": [19.1, 26.2, 29.4], "PBEsol": [20.0, 30.9, 32.4], "LDA": [19.0, 28.2, 30.3]}, "mean_static_permittivity": {"r²SCAN+rVV10": 24.9, "PBEsol": 27.8, "LDA": 25.8}, "principal_static_permittivities": {"r²SCAN+rVV10": [18.6, 26.2, 29.8], "PBEsol": [19.4, 30.9, 33.0], "LDA": [18.5, 28.2, 30.8]}, "optical_permittivity_along_a_b_c": {"PBEsol on the r²SCAN+rVV10 structure": [4.96, 4.69, 4.96], "PBEsol": [4.97, 4.68, 4.96], "LDA": [4.99, 4.7, 4.99]}, "normal to the film": {"static_permittivity's_numerical_range": {"r²SCAN+rVV10": [28.8, 30.2], "PBEsol": [31.6, 33.6], "LDA": [29.6, 31.2]}, "permittivity_between_fields_of_±1_MV_per_cm": {"r²SCAN+rVV10": 29.2, "PBEsol": 32.5, "LDA": 30.3}, "polarisation_gained_in_each_field_uC_per_cm2": {"r²SCAN+rVV10": [2.5, 2.5], "PBEsol": [2.79, 2.79], "LDA": [2.59, 2.59]}, "energy_stored_in_each_field_J_per_cm3": {"r²SCAN+rVV10": [1.24, 1.24], "PBEsol": [1.39, 1.39], "LDA": [1.3, 1.3]}}, "soft_mode_along_a_b_c_per_cm": {"r²SCAN+rVV10": [181, 81, 88], "PBEsol": [173, 71, 84], "LDA": [180, 73, 88]}, "its_share_of_the_ions'_permittivity": {"r²SCAN+rVV10": [0.17, 0.19, 0.2], "PBEsol": [0.17, 0.31, 0.22], "LDA": [0.16, 0.28, 0.21]}, "the_cell's_lowest_and_highest_optical_vibration_per_cm": {"PBEsol": [71, 697]}, "gap_eV": {"r²SCAN+rVV10": 4.91, "PBEsol": 4.31, "LDA": 4.29, "HSE06": 6.1, "dielectric-dependent hybrid": 6.41}, "dielectric-dependent_hybrid's_share_of_exact_exchange": 0.205, "space_group": {"r²SCAN+rVV10": "P2_1/m", "PBEsol": "P2_1/m", "LDA": "P2_1/m"}, "a_b_c_A": {"r²SCAN+rVV10": [3.831, 3.831, 4.065], "PBEsol": [3.821, 3.821, 4.056], "LDA": [3.787, 3.787, 4.022]}, "angles_deg": {"r²SCAN+rVV10": [90.0, 87.1, 90.0], "PBEsol": [90.0, 87.1, 90.0], "LDA": [90.0, 87.0, 90.0]}, "volume_per_formula_unit_A3": {"r²SCAN+rVV10": 59.58, "PBEsol": 59.14, "LDA": 57.6}, "mean_polar_shift_of_Sc_along_a_b_c_A": {"r²SCAN+rVV10": [0.0, 0.0, 0.0], "PBEsol": [0.0, 0.0, 0.0], "LDA": [0.0, 0.0, 0.0]}, "mean_angle_at_the_anions_that_join_octahedra_deg": {"r²SCAN+rVV10": 141.0, "PBEsol": 140.9, "LDA": 141.0}, "as_a_film": {"normal_along_a_b_c": [-0.03, 0.0, 1.0], "mean_stress_in_the_plane_GPa": {"r²SCAN+rVV10": -9.9, "PBEsol": -9.4, "LDA": -10.1}, "energy_over_the_stress-free_cell_meV_per_formula_unit": {"r²SCAN+rVV10": 113.7, "PBEsol": 107.0, "LDA": 109.7}}, "what_explains_them_in_r²SCAN+rVV10": {"by_element": {"Gd": {"mean_bond_A": 2.344, "shortest_bond_A": 2.222, "coordination": 6.2, "largest_shift_A": 0.38, "mean_PBEsol_born_charge_along_a_b_c_e": [4.02, 3.56, 4.06]}, "Sc": {"mean_bond_A": 2.069, "shortest_bond_A": 2.03, "coordination": 5.9, "largest_shift_A": 0.0, "mean_PBEsol_born_charge_along_a_b_c_e": [4.22, 3.96, 3.96]}, "O": {"largest_shift_A": 0.74, "mean_PBEsol_born_charge_along_a_b_c_e": [-2.75, -2.51, -2.68]}}, "framework's_bonds": {"ideal": 24, "lost": 0, "new": 0}, "valence_edge": {"over_the_mean_potential_at_the_oxygen_cores_eV": 121.66, "elements'_shares": {"O": 0.95}}, "conduction_edge": {"over_the_mean_potential_at_the_oxygen_cores_eV": 126.57, "elements'_shares": {"Sc": 0.75, "Gd": 0.16, "O": 0.09}}}, "changes": {"from": "perovskite GdScO₃, as a (001) film at 0% biaxial strain", "1000 over the static permittivity normal to the film": {"r²SCAN+rVV10": -9.0, "PBEsol": -10.3, "LDA": -10.4, "methods_agree_on_the_sign": "yes"}, "1000 over the mean static permittivity": {"r²SCAN+rVV10": -0.7, "PBEsol": -3.0, "LDA": -3.1, "methods_agree_on_the_sign": "yes"}, "the permittivity between fields of ±1 MV/cm normal to the film": {"r²SCAN+rVV10": 5.9, "PBEsol": 8.1, "LDA": 7.3, "methods_agree_on_the_sign": "yes"}, "the gap, in eV": {"r²SCAN+rVV10": -0.14, "PBEsol": -0.17, "LDA": -0.19, "HSE06": -0.23, "dielectric-dependent hybrid": -0.22, "methods_agree_on_the_sign": "yes"}}, "r²SCAN+rVV10_structure": {"cell_A": [[4.036, 0.0, 4.06], [-3.626, 0.0, 4.06], [0.0, -7.661, 0.0]], "fractional_positions": {"Gd": "0.9355 0.0221 0.5000; 0.0645 0.9779 0.0000; 0.4363 0.4933 0.5000; 0.5637 0.5067 0.0000", "Sc": "0.0000 0.5000 0.7500; 0.0000 0.5000 0.2500; 0.5000 0.0000 0.7500; 0.5000 0.0000 0.2500", "O": "0.0475 0.6241 0.5000; 0.9525 0.3759 0.0000; 0.1912 0.1873 0.6853; 0.5556 0.8745 0.5000; 0.1912 0.1873 0.3147; 0.4444 0.1255 0.0000; 0.3071 0.6908 0.8089; 0.3071 0.6908 0.1911; 0.6929 0.3092 0.6911; 0.8088 0.8127 0.8147; 0.6929 0.3092 0.3089; 0.8088 0.8127 0.1853"}}, "run_times": ["a search with the learned potential PET-MAD, 2 runs (20 atoms): 80 to 101 s each on 16 vCPUs (AMD EPYC, Intel Xeon).", "PBEsol relaxation in VASP, 4 runs (20 atoms): 90 to 309 s each on 16 vCPUs (AMD EPYC, Intel Xeon).", "PBEsol forces on displaced atoms in VASP, 5 runs (20 atoms): 467 to 773 s each on 16 vCPUs (AMD EPYC).", "r²SCAN+rVV10 relaxation in VASP, 2 runs (20 atoms): 508 to 675 s each on 16 vCPUs (AMD EPYC).", "PBEsol permittivity and Born charges by perturbation theory in VASP, 3 runs (20 atoms): 478 to 1,264 s each on 16 vCPUs (AMD EPYC, Intel Xeon).", "r²SCAN+rVV10 forces on displaced atoms in VASP, 5 runs (20 atoms): 416 to 754 s each on 16 vCPUs (AMD EPYC, Intel Xeon).", "r²SCAN+rVV10 relaxation under constant forces in VASP (20 atoms): 660 s on 16 vCPUs (AMD EPYC).", "r²SCAN+rVV10 levels on a fine mesh in VASP (20 atoms): 263 s on 16 vCPUs (AMD EPYC).", "PBEsol relaxation under constant forces in VASP (20 atoms): 189 s on 16 vCPUs (AMD EPYC).", "PBEsol levels on a fine mesh in VASP, 3 runs (20 atoms): 118 to 238 s each on 16 vCPUs (AMD EPYC, Intel Xeon).", "LDA relaxation in VASP, 2 runs (20 atoms): 166 to 206 s each on 16 vCPUs (AMD EPYC).", "LDA forces on displaced atoms in VASP, 2 runs (20 atoms): 443 to 507 s each on 16 vCPUs (AMD EPYC).", "LDA permittivity and Born charges by perturbation theory in VASP (20 atoms): 494 s on 16 vCPUs (AMD EPYC).", "LDA relaxation under constant forces in VASP (20 atoms): 163 s on 16 vCPUs (AMD EPYC).", "LDA levels on a fine mesh in VASP (20 atoms): 152 s on 16 vCPUs (AMD EPYC).", "HSE06 single point in VASP, 2 runs (20 atoms): 496 to 501 s each on 32 vCPUs (AMD EPYC).", "dielectric-dependent hybrid single point in VASP (20 atoms): 371 s on 32 vCPUs (AMD EPYC)."]}